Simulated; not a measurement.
{"formula": "Be3Fe4Si3O12Se", "space_group": "P2", "property": "Bader charges", "method": {"name": "r²SCAN+U (U = 2.5 eV on Fe), with Bader's analysis of the density", "program": "our DFT code", "known_error": "In our tests on over 100 crystals, our DFT code's and VASP's mean charges of an element differed by 0.01 e in the median, and by about 0.3 e at most, in perchlorates, where our DFT code's match a calculation with all the electrons."}, "notes": ["A Bader charge is not an oxidation state: in a salt it's usually smaller, and in an alloy it also counts how the atoms share the space.", "Our own script averages the atoms' charges, and gives any maximum of the density on a bond between two like atoms of a non-metal or metalloid to those atoms.", "The remaining notes are on the crystal's structure and ground state.", "In our tests on oxides, the gap in r²SCAN with a U missed measured ones by 0.5 eV on average, and was about as often too wide as too narrow.", "r²SCAN+U can choose the wrong magnetic order, or give one to a crystal that really has none.", "With a U, an order of the d orbitals can distort a crystal far more than it really does."], "structure": {"cell": {"a": 8.254, "b": 8.272, "c": 8.267, "beta": 90.92}, "sites": [["Be", "1a", 0, 0, 0], ["Be", "1a", 0, 0.4995, 0], ["Be", "2e", 0.2501, 0.2511, 0.5014], ["Be", "2e", 0.4969, 0.7502, 0.7497], ["Fe", "2e", 0.1727, 0.93, 0.327], ["Fe", "2e", 0.1746, 0.5782, 0.6779], ["Fe", "2e", 0.3262, 0.0783, 0.8217], ["Fe", "2e", 0.3264, 0.4297, 0.1727], ["Si", "1d", 0.5, 0.4986, 0.5], ["Si", "1d", 0.5, 0.9987, 0.5], ["Si", "2e", 0.0035, 0.2506, 0.75], ["Si", "2e", 0.25, 0.7514, 0.9983], ["O", "2e", 0.0838, 0.3904, 0.1436], ["O", "2e", 0.0847, 0.1073, 0.8598], ["O", "2e", 0.1349, 0.1665, 0.3648], ["O", "2e", 0.1389, 0.6096, 0.9165], ["O", "2e", 0.1434, 0.891, 0.0855], ["O", "2e", 0.1472, 0.3348, 0.6462], ["O", "2e", 0.3526, 0.8352, 0.8541], ["O", "2e", 0.3575, 0.3902, 0.4145], ["O", "2e", 0.3606, 0.1089, 0.5832], ["O", "2e", 0.3651, 0.6663, 0.1355], ["O", "2e", 0.4157, 0.6063, 0.6404], ["O", "2e", 0.4157, 0.8899, 0.3574], ["Se", "1b", 0, 0.7529, 0.5], ["Se", "1c", 0.5, 0.2532, 0]], "relaxed_in": "r²SCAN+U (U = 2.5 eV on Fe)", "starting_structure": "a measured one from the Crystallography Open Database"}, "values": {"mean_charges_e": {"Be": 1.77, "Fe": 1.38, "Si": 3.32, "O": -1.64, "Se": -1.1}, "mean_basin_volumes_Å3": {"Be": 1.4, "Fe": 12.5, "Si": 2.8, "O": 15.3, "Se": 36.3}}, "ground_state": {"method": "r²SCAN+U", "program": "our DFT code", "energy_above_hull_meV_per_atom": 0, "magnetic_order": "antiferromagnetic"}, "notes_on_the_results": {"notes": ["The remaining notes are on the crystal's structure and ground state.", "The crystal's structure is within 0.1 Å of space group Ccc2.", "The crystal's relaxation began in space group P-43n with 46 atoms in the primitive cell, and didn't keep that symmetry."]}, "run_times": {"this_property": ["Our DFT code, r²SCAN+U single point with Bader charges (46 atoms, 90 k-points, spin-polarised): 6.0 min on 16 vCPUs (AMD EPYC)."]}}